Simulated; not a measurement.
{"formula": "LaMgPd4Sn2", "space_group": "R-3m", "property": "optical response and colour of a metal", "method": {"name": "r²SCAN", "program": "dft", "known_error": "In our tests on 21 metals, its reflectance near 633 nm missed the measured one by 4 percentage points in the median, but by 19 to 28 in copper, TiN and AuAl₂, and in an earlier test by 38 in VN."}, "notes": ["The spectrum is that of independent particles, without local fields or spin–orbit coupling. The free electrons' damping isn't calculated, but taken as 0.1 eV. The transitions between bands are smeared by 0.1 eV, and their lifetimes, which would smooth peaks and dips, are left out.", "A reflectance is a flat surface's at normal incidence, and the colour is that of its mirror reflection in daylight. They and ε are means over polarisations. The film is free-standing and has that mean ε, and the sunlight is AM1.5G. The sphere is far smaller than the wavelength, and a value for a range is a mean over photon energy. The dip is the lowest clear local minimum from 390 to 750 nm, and its place is only rough.", "r²SCAN misplaces the f levels of La, so the transitions from or to them are unreliable.", "The lowest plasmon is taken as the first energy at which ε₁ rises through zero with an ε₂ under 2, or under 5 if that zero is sharp. The strongest peak of energy loss can lie far higher. Over 8 eV ε₁ often grazes zero, so the plasmon can be many eV wide, and another zero could have counted. Its energy hasn't been tested against measurement."], "structure": {"cell": {"a": 4.523, "c": 26.617}, "sites": [["La", "3a", 0, 0, 0], ["Mg", "3b", 0, 0, 0.5], ["Pd", "6c", 0, 0, 0.135], ["Pd", "6c", 0, 0, 0.4013], ["Sn", "6c", 0, 0, 0.2405]], "relaxed_in": "r²SCAN", "starting_structure": "a calculated one from the Alexandria database"}, "values": {"unscreened_plasma_energy_of_free_electrons_eV": 5.33, "least_unscreened_plasma_energy_over_polarisations_eV": 3.66, "polarisation_of_plasmon_and_onset": "across c", "lowest_plasmon_eV": 12.05, "interband_onset_eV": null, "reflectance_percent": {"450 nm": 37, "550 nm": 42, "633 nm": 61, "650 nm": 65}, "permittivity_at_633_nm": {"ε1": -5.7, "ε2": 7.3}, "dip_in_reflectance": {"wavelength_nm": 420, "reflectance_percent": 34}, "interband_ε2": {"0.5 eV": 62, "0.75 eV": 33, "1 eV": 28, "1.25 eV": 19, "1.5 eV": 10, "2 eV": 6.9, "3 eV": 7.6, "5 eV": 6.8}, "plasmonic_quality_−ε1/ε2_at_633_nm": 0.79, "colour_CIELAB": {"L*": 73, "a*": 10, "b*": 10, "C*": 15}, "sunlight_absorbed_by_an_opaque_piece_percent": 35, "daylight_through_a_10_nm_film_percent": 49, "width_of_hyperbolic_range_eV": 0.0, "absorption_of_a_small_sphere_in_water_um2_per_um3": {"400 to 700 nm": 29, "700 to 1350 nm": 4.3}, "mean_interband_ε2_from_800_to_2500_nm": 27}, "ground_state": {"method": "r²SCAN", "program": "dft", "energy_above_hull_meV_per_atom": 41, "magnetic_order": "none"}, "notes_on_the_results": {"notes": ["The free electrons' plasma energy is 5.33 eV (6.0 across c and 3.7 along c). The plasmon is given for light polarised across c, where the crystal conducts best. That polarisation's ε₁ first rises through zero at 2.35 eV, but with an ε₂ of 6.4 that is too damped to count as a plasmon. The lowest zero that is sharp, or has little loss, is the plasmon at 12.05 eV.", "Up to 8 eV, the mean ε₂ of the transitions between bands has local peaks of 9.1 at 3.2 eV and 6.0 at 7.2 eV. For light polarised across c, the ε₂ of the transitions between bands is already over 1 at 0.3 eV, the lowest energy that is looked at, so no onset is given. A clear window, in which it stays under 1 just above the plasmon, is looked for only where the plasmon lies under 5 eV.", "At 633 nm, depending on the polarisation, it reflects 63% across c and 59% along c, a contrast of 4 points.", "Between 0.5 and 5 eV, a small sphere of it in water absorbs with its most prominent peak at 2.08 eV, where its cross-section for each volume is 36 μm² per μm³ and ε is −3.3 + 5.0i for the polarisation that absorbs most. By 5 eV that cross-section has risen further, to 64. The sphere's plasmon needs ε₁ near −3.5 and a small ε₂.", "From 3.96 eV to 5.18 eV, ε₁ is negative for one polarisation and positive for another, and that is the widest of several such stretches. But to count as hyperbolic it has to be larger in size than ε₂ in both, and no such range is 0.05 eV wide. Within that stretch it comes nearest at 4.96 eV, where ε is −0.91 + 6.7i across c and 1.2 + 7.1i along c."]}, "run_times": {"this_property": ["r²SCAN single point with independent-particle optics (8 atoms, 400 k-points, 140 bands, k·p interpolation between the k-points): 90 s on 4 vCPUs (AMD EPYC)."]}}